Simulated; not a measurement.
{"formula": "Ba2MgMo4(P2O7)4", "space_group": "P1", "property": "electric field gradients and quadrupole couplings", "method": {"name": "r²SCAN+U (U = 2.7 eV on Mo)", "program": "dft", "known_error": "In our tests on 74 crystals, none a known magnet or with a U, 83 quadrupole couplings lay typically 10% from the measured ones, but small ones can be far off, and in four salts with nearly degenerate d orbitals Fe's Mössbauer splittings were mostly 1.6 to 3 times too large."}, "notes": ["The gradients are for atoms at rest. Vzz is the tensor's principal value of largest size. A coupling is the size of eQVzz/h, for the isotope's tabulated quadrupole moment Q (Stone, IAEA, INDC(NDS)-0833, 2021). A site's number counts its element's sites in the structure's order.", "The gradients are those of the magnetic state, whose order, uneven filling of the orbitals or slight distortion can give a site a gradient or an asymmetry that the structure's symmetry forbids. Where it makes a site's atoms differ, the largest is given. An NQR line leaves out the hyperfine field of that order, which would split it.", "The remaining notes are on the crystal's structure and ground state.", "The gap in r²SCAN+U may be too narrow, but a U on Mo or W can also open a gap in a crystal that is really a metal.", "r²SCAN+U can choose the wrong magnetic order, or give one to a crystal that really has none."], "caution": "Some of these results are doubtful; see the notes after them.", "structure": {"cell": {"a": 7.927, "b": 7.99, "c": 10.028, "alpha": 75.96, "beta": 77.59, "gamma": 83.71}, "sites": [["Ba", "1a", 0.0048, -0.01, 0.0119], ["Ba", "1a", 0.4876, 0.4973, 0.5512], ["Mg", "1a", 0.1028, 0.9001, 0.4397], ["Mo", "1a", 0.0041, 0.4783, 0.512], ["Mo", "1a", 0.0073, 0.4811, 0.0274], ["Mo", "1a", 0.4702, 0.0354, 0.2662], ["Mo", "1a", 0.5506, 0.9215, 0.782], ["P", "1a", 0.1967, 0.7777, 0.7352], ["P", "1a", 0.2742, 0.1257, 0.5874], ["P", "1a", 0.2959, 0.6851, 0.2322], ["P", "1a", 0.3635, 0.2203, 0.9583], ["P", "1a", 0.6548, 0.7469, 0.0897], ["P", "1a", 0.7274, 0.2706, 0.8088], ["P", "1a", 0.7572, 0.8614, 0.4764], ["P", "1a", 0.7956, 0.2375, 0.3173], ["O", "1a", 0.0624, 0.718, 0.8638], ["O", "1a", 0.1606, 0.9886, 0.7087], ["O", "1a", 0.173, 0.7327, 0.6015], ["O", "1a", 0.1904, 0.2986, 0.6059], ["O", "1a", 0.1994, 0.3187, 0.9212], ["O", "1a", 0.2159, 0.6947, 0.1102], ["O", "1a", 0.2424, 0.5487, 0.3656], ["O", "1a", 0.2597, 0.0824, 0.4483], ["O", "1a", 0.273, 0.8664, 0.2727], ["O", "1a", 0.3705, 0.04, 0.9281], ["O", "1a", 0.3764, 0.2145, 0.1078], ["O", "1a", 0.3839, 0.7403, 0.7513], ["O", "1a", 0.4589, 0.109, 0.6106], ["O", "1a", 0.5031, 0.6457, 0.2048], ["O", "1a", 0.519, 0.3234, 0.8503], ["O", "1a", 0.5973, 0.8548, 0.4184], ["O", "1a", 0.6293, 0.7405, 0.9468], ["O", "1a", 0.6222, 0.2166, 0.2854], ["O", "1a", 0.6435, 0.9321, 0.1132], ["O", "1a", 0.7294, 0.8152, 0.6334], ["O", "1a", 0.7373, 0.0861, 0.7871], ["O", "1a", 0.772, 0.4047, 0.6713], ["O", "1a", 0.7843, 0.3731, 0.3989], ["O", "1a", 0.8231, 0.6584, 0.1243], ["O", "1a", 0.8198, 0.2792, 0.9214], ["O", "1a", 0.8442, 0.0476, 0.4238], ["O", "1a", 0.914, 0.7512, 0.4178], ["O", "1a", 0.9457, 0.2418, 0.1935]], "relaxed_in": "r²SCAN+U (U = 2.7 eV on Mo)", "starting_structure": "a calculated one from the Materials Project"}, "values": {"sites": {"Ba1": {"Vzz_1e21_V_per_m2": -15.6, "asymmetry": 0.83, "isotope": "137Ba", "quadrupole_coupling_size_MHz": 89.1, "highest_NQR_line_MHz": 49.4}, "Ba2": {"Vzz_1e21_V_per_m2": -10.9, "asymmetry": 0.45, "isotope": "137Ba", "quadrupole_coupling_size_MHz": 62.3, "highest_NQR_line_MHz": 32.2}, "Mg": {"Vzz_1e21_V_per_m2": 1.3, "asymmetry": 0.64, "Vzz_axis": "at 49° to its shortest bond (to O)", "isotope": "25Mg", "quadrupole_coupling_size_MHz": 6.23, "highest_NQR_line_MHz": 1.75}, "Mo1": {"Vzz_1e21_V_per_m2": -3.87, "asymmetry": 0.62, "isotope": "95Mo", "quadrupole_coupling_size_MHz": 2.06, "highest_NQR_line_MHz": 0.579}, "Mo2": {"Vzz_1e21_V_per_m2": -3.98, "asymmetry": 0.32, "isotope": "95Mo", "quadrupole_coupling_size_MHz": 2.12, "highest_NQR_line_MHz": 0.623}, "Mo3": {"Vzz_1e21_V_per_m2": 5.8, "asymmetry": 0.29, "isotope": "95Mo", "quadrupole_coupling_size_MHz": 3.08, "highest_NQR_line_MHz": 0.911}, "Mo4": {"Vzz_1e21_V_per_m2": -2.38, "asymmetry": 0.42, "isotope": "95Mo", "quadrupole_coupling_size_MHz": 1.27, "highest_NQR_line_MHz": 0.368}, "P1": {"Vzz_1e21_V_per_m2": 7.69, "asymmetry": 0.21}, "P2": {"Vzz_1e21_V_per_m2": 5.11, "asymmetry": 0.46}, "P3": {"Vzz_1e21_V_per_m2": -6.37, "asymmetry": 0.81}, "P4": {"Vzz_1e21_V_per_m2": 4.67, "asymmetry": 0.29}, "P5": {"Vzz_1e21_V_per_m2": 5.27, "asymmetry": 0.5}, "P6": {"Vzz_1e21_V_per_m2": 7.18, "asymmetry": 0.44}, "P7": {"Vzz_1e21_V_per_m2": 6.06, "asymmetry": 0.27}, "P8": {"Vzz_1e21_V_per_m2": 8.75, "asymmetry": 0.27}, "O1": {"Vzz_1e21_V_per_m2": 8.81, "asymmetry": 0.45, "isotope": "17O", "quadrupole_coupling_size_MHz": 5.45, "highest_NQR_line_MHz": 1.58}, "O2": {"Vzz_1e21_V_per_m2": 11.6, "asymmetry": 0.6, "isotope": "17O", "quadrupole_coupling_size_MHz": 7.18, "highest_NQR_line_MHz": 2.03}, "O3": {"Vzz_1e21_V_per_m2": 8.33, "asymmetry": 0.42, "isotope": "17O", "quadrupole_coupling_size_MHz": 5.16, "highest_NQR_line_MHz": 1.5}, "O4": {"Vzz_1e21_V_per_m2": 8.59, "asymmetry": 0.27, "isotope": "17O", "quadrupole_coupling_size_MHz": 5.32, "highest_NQR_line_MHz": 1.57}, "O5": {"Vzz_1e21_V_per_m2": 8.67, "asymmetry": 0.02, "isotope": "17O", "quadrupole_coupling_size_MHz": 5.37, "highest_NQR_line_MHz": 1.61}, "O6": {"Vzz_1e21_V_per_m2": 7.61, "asymmetry": 0.15, "isotope": "17O", "quadrupole_coupling_size_MHz": 4.71, "highest_NQR_line_MHz": 1.41}, "O7": {"Vzz_1e21_V_per_m2": 8.99, "asymmetry": 0.3, "isotope": "17O", "quadrupole_coupling_size_MHz": 5.57, "highest_NQR_line_MHz": 1.64}, "O8": {"Vzz_1e21_V_per_m2": 9.24, "asymmetry": 0.54, "isotope": "17O", "quadrupole_coupling_size_MHz": 5.72, "highest_NQR_line_MHz": 1.63}, "O9": {"Vzz_1e21_V_per_m2": 8.9, "asymmetry": 0.64, "isotope": "17O", "quadrupole_coupling_size_MHz": 5.51, "highest_NQR_line_MHz": 1.55}, "O10": {"Vzz_1e21_V_per_m2": 9.35, "asymmetry": 0.51, "isotope": "17O", "quadrupole_coupling_size_MHz": 5.78, "highest_NQR_line_MHz": 1.66}, "O11": {"Vzz_1e21_V_per_m2": 9.93, "asymmetry": 0.18, "isotope": "17O", "quadrupole_coupling_size_MHz": 6.15, "highest_NQR_line_MHz": 1.83}, "O12": {"Vzz_1e21_V_per_m2": 8.51, "asymmetry": 0.65, "isotope": "17O", "quadrupole_coupling_size_MHz": 5.27, "highest_NQR_line_MHz": 1.48}, "O13": {"Vzz_1e21_V_per_m2": 8.82, "asymmetry": 0.53, "isotope": "17O", "quadrupole_coupling_size_MHz": 5.46, "highest_NQR_line_MHz": 1.56}, "O14": {"Vzz_1e21_V_per_m2": 12.7, "asymmetry": 0.5, "isotope": "17O", "quadrupole_coupling_size_MHz": 7.86, "highest_NQR_line_MHz": 2.26}, "O15": {"Vzz_1e21_V_per_m2": 12.7, "asymmetry": 0.49, "isotope": "17O", "quadrupole_coupling_size_MHz": 7.85, "highest_NQR_line_MHz": 2.25}, "O16": {"Vzz_1e21_V_per_m2": 9.37, "asymmetry": 0.62, "isotope": "17O", "quadrupole_coupling_size_MHz": 5.8, "highest_NQR_line_MHz": 1.63}, "O17": {"Vzz_1e21_V_per_m2": 9.56, "asymmetry": 0.26, "isotope": "17O", "quadrupole_coupling_size_MHz": 5.92, "highest_NQR_line_MHz": 1.75}, "O18": {"Vzz_1e21_V_per_m2": 9.81, "asymmetry": 0.31, "isotope": "17O", "quadrupole_coupling_size_MHz": 6.07, "highest_NQR_line_MHz": 1.79}, "O19": {"Vzz_1e21_V_per_m2": 9.66, "asymmetry": 0.58, "isotope": "17O", "quadrupole_coupling_size_MHz": 5.98, "highest_NQR_line_MHz": 1.7}, "O20": {"Vzz_1e21_V_per_m2": 8.73, "asymmetry": 0.22, "isotope": "17O", "quadrupole_coupling_size_MHz": 5.4, "highest_NQR_line_MHz": 1.61}, "O21": {"Vzz_1e21_V_per_m2": 9.47, "asymmetry": 0.45, "isotope": "17O", "quadrupole_coupling_size_MHz": 5.86, "highest_NQR_line_MHz": 1.7}, "O22": {"Vzz_1e21_V_per_m2": 9.51, "asymmetry": 0.45, "isotope": "17O", "quadrupole_coupling_size_MHz": 5.88, "highest_NQR_line_MHz": 1.7}, "O23": {"Vzz_1e21_V_per_m2": 8.35, "asymmetry": 0.17, "isotope": "17O", "quadrupole_coupling_size_MHz": 5.17, "highest_NQR_line_MHz": 1.54}, "O24": {"Vzz_1e21_V_per_m2": 8.67, "asymmetry": 0.17, "isotope": "17O", "quadrupole_coupling_size_MHz": 5.37, "highest_NQR_line_MHz": 1.6}, "O25": {"Vzz_1e21_V_per_m2": 7.87, "asymmetry": 0.26, "isotope": "17O", "quadrupole_coupling_size_MHz": 4.87, "highest_NQR_line_MHz": 1.44}, "O26": {"Vzz_1e21_V_per_m2": 12.2, "asymmetry": 0.78, "isotope": "17O", "quadrupole_coupling_size_MHz": 7.54, "highest_NQR_line_MHz": 2.07}, "O27": {"Vzz_1e21_V_per_m2": 8.12, "asymmetry": 0.43, "isotope": "17O", "quadrupole_coupling_size_MHz": 5.03, "highest_NQR_line_MHz": 1.46}, "O28": {"Vzz_1e21_V_per_m2": 8.48, "asymmetry": 0.52, "isotope": "17O", "quadrupole_coupling_size_MHz": 5.25, "highest_NQR_line_MHz": 1.5}}}, "ground_state": {"method": "r²SCAN+U", "program": "dft", "energy_above_hull_meV_per_atom": 88, "magnetic_order": "ferrimagnetic", "kind_of_order_is_decided_in_this_method": false}, "notes_on_the_results": {"notes": ["Where the asymmetry is near 1, Vzz's sign and axis say little.", "The remaining notes are on the crystal's structure and ground state.", "The lowest calculated mixture of competing phases rests on the fitted energy of Mo, with which that metal's compounds are usually off by 0.1 eV for each of its atoms, and seldom by over 0.3. Alloys and other metal-rich compounds of Mo are left out in r²SCAN+U, and one of them might lower the mixture.", "The magnetic order is undecided, since the lowest states are too close to rank with confidence.", "The electrons with a U may settle in several states, and this is the lowest that a search found in this cell."]}, "run_times": {"this_property": ["r²SCAN+U single point with electric field gradients (43 atoms, 96 k-points, spin-polarised): 3.8 min on 16 vCPUs (AMD EPYC)."]}}